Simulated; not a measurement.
{"formula": "Nd3Rh4Ge13", "space_group": "Pm-3n", "property": "dilute substitutional solute", "of": {"solute": "Sc"}, "method": {"name": "r²SCAN supercell, relaxed in a fixed cell and corrected for its strain", "program": "our DFT code", "known_error": "In pure non-magnetic metals, plain r²SCAN missed 22 measured heats of solution by 0.13 eV on average and up to 0.5, 32 changes of volume by 0.6 Å³ and up to 3.8, with transition metals' the worst, and 18 bindings with a vacancy by 0.07 eV and up to 0.2, and all three heats at saturation were 0.3 to 0.7 eV too high; no compound was checked."}, "notes": ["One atom of Sc took the place of one of Ge or Nd or Rh in a supercell of 80 atoms that repeats every 12.8 Å, and the atoms were relaxed in the fixed cell. Each of four unlike sites was calculated.", "An element's sites are numbered in the order in which the structure lists them.", "The remaining notes are on the crystal's structure and ground state.", "Nd is calculated as trivalent, with its 4f electrons held in the core, so their moment and levels are left out. Its PAW file is pslibrary's, regenerated with an added f projector that was set by agreement with VASP."], "values": {"heat_of_solution_from_its_element_eV": null, "heat_of_solution_at_saturation_eV": null, "change_of_volume_Å3_per_solute_atom": null}, "structure": {"cell": {"a": 9.069}, "sites": [["Nd", "6c", 0.25, 0, 0.5], ["Rh", "8e", 0.25, 0.25, 0.25], ["Ge", "2a", 0, 0, 0], ["Ge", "24k", 0, 0.146, 0.3018]], "relaxed_in": "r²SCAN", "starting_structure": "a calculated one from the Materials Project"}, "ground_state": {"method": "r²SCAN", "program": "our DFT code", "energy_above_hull_meV_per_atom": 96, "magnetic_order_without_4f_moments": "none"}, "notes_on_the_results": {"notes": ["With the Sc on Ge1, a check fails. Of the 59 atoms over 5.1 Å away, it moves 5 by more than the 0.5 Å that is allowed. The largest such move is Ge's 0.61 Å, so the supercell may be too small for it, or the crystal unstable. The crystal itself has a lower form, into which the defect lets it relax. With the atom put back, the supercell of 80 atoms relaxes to 38 meV per atom under the crystal, or 3.01 eV in all. There Ge has moved furthest, by 0.62 Å, and to within 0.1 Å the space group is P1. With the Sc on Nd, a check fails. The crystal itself has a lower form, into which the defect lets it relax. With the atom put back, the supercell of 80 atoms relaxes to 26 meV per atom under the crystal, or 2.10 eV in all. There Ge has moved furthest, by 0.46 Å, and to within 0.1 Å the space group is I-42m. With the Sc on Ge2, a check fails. Of the 56 atoms over 5.1 Å away, it moves 4 by more than the 0.5 Å that is allowed. The largest such move is Ge's 0.59 Å, so the supercell may be too small for it, or the crystal unstable. The crystal itself has a lower form, into which the defect lets it relax. With the atom put back, the supercell of 80 atoms relaxes to 38 meV per atom under the crystal, or 3.05 eV in all. There Ge has moved furthest, by 0.63 Å, and to within 0.1 Å the space group is P1. So the numbers below are only as calculated, and none counts as a value.", "Its heat of solution on Ge1 is −1.96 eV, counted from hcp Sc (space group P6_3/mmc, ferromagnetic in r²SCAN, unlike the real metal; the moments lower that metal by about 40 meV per Sc atom), so dissolving it gives off heat. By these energies the host lies above a mixture of other phases, and so can't grow in equilibrium. The conditions that those would set stand in for its growth, with a chemical potential, counted from the element at 0 K, of 0.00 eV for Ge. The heat would be −1.81 eV on Nd, −0.97 eV on Ge2 and 0.19 eV on Rh. At saturation the heat on Ge1 is −0.15 eV, with chemical potentials, counted from the elements at 0 K, of −1.81 eV for Sc and 0.00 eV for Ge, in equilibrium with elemental Ge, solid Nd₂Rh₃Ge₅ from the Materials Project, solid NdRhGe₃ (structure by analogy) and solid ScRhGe₂ from Alexandria. That heat depends on how stable solid NdRhGe₃ and solid ScRhGe₂ really are, for which only a predicted structure was used. With little or no cost even then, it may dissolve far beyond the dilute limit, or form a compound that isn't listed. The host lies 96 meV per atom above its competing phases of other formulas, and is taken as level with them for the chemical potentials, which is a convention: setting them by the host and some of those phases could move a heat by many times that much.", "With the Sc on Ge1, relaxing moves the nearest atoms: 12 Ge by between 0.52 Å inwards and 0.74 Å outwards. The Sc ends 1.31 Å off the site, and as nearest neighbours has 8 Ge at 2.70 to 3.22 Å and 2 Rh at 3.21 Å. By the cell's stress and the host's bulk modulus, each atom of Sc would swell the crystal by 2.3 Å³, or 12% of a mean atom's volume. The solute is set against the supercell relaxed without it, which lies 3.01 eV under the undistorted crystal. The Sc has next to no moment.", "With the Sc on Rh, a check fails. Of the 50 atoms over 5.6 Å away, it moves 4 by more than the 0.5 Å that is allowed. The largest such move is Ge's 0.54 Å, so the supercell may be too small for it, or the crystal unstable. The crystal itself has a lower form, into which the defect lets it relax. With the atom put back, the supercell of 80 atoms relaxes to 29 meV per atom under the crystal, or 2.35 eV in all. There Ge has moved furthest, by 0.53 Å, and to within 0.1 Å the space group is C2. That bears only on a much dearer site's figure.", "No site between the atoms was calculated. Each cell was relaxed again after the Sc had been pushed 0.3 Å off its place, so that no symmetry could hold it. That lowered the cell's energy by 3.26 eV for the lone Sc on Ge1, 0.20 eV for the lone Sc on Ge2 and 0.19 eV for the lone Sc on Rh, and the results above are for those forms. A lower form may still have been missed. Zero-point motion and the entropy of vibrations are left out. The 4f electrons of Nd are held in the core, so their moments are left out, and their number can't change."]}, "run_times": {"this_property": ["Choice of a supercell: 2 s on 16 vCPUs (AMD EPYC).", "Our DFT code, r²SCAN single point, 23 runs: from 20 s (40 atoms, 250 k-points) to 22 min (80 atoms, 5×5×5 k-mesh) on 16 vCPUs, summing to 2.5 h.", "Our DFT code, r²SCAN relaxation in a fixed cell, 15 runs (80 atoms, 16 k-points): from 17 s (4 steps) to 9.1 min (14 steps) on 16 vCPUs, summing to 63 min.", "Together these used 57 vCPU-hours.", "Its runs, timed or not, include those on the perfect crystal, but not any shared ones behind its elements' energies and its competing phases."]}}